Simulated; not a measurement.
{"material": "amorphous Si₅₄Al₃₀Ca₁₆ oxide", "family": "silicate glasses and oxynitrides", "design": {"base": "Si", "second": "Al", "second_percent": 30, "third": "Ca", "third_percent": 16, "fourth": null, "fourth_percent": 0, "nitrogen": 0}, "nominal_atomic_percent": {"Al": 11.15, "Ca": 5.95, "O": 62.83, "Si": 20.07}, "method": "One cell of this glass, which learned potentials quenched from the melt and DFT then relaxed. One cell's values scatter about the glass's. Springs kept the hot anions from pairing. So fast a quench leaves more disorder than a real glass has, and the composition may really crystallise or unmix. VASP then calculated the cells in r²SCAN+rVV10 at one k-point, without spin. A cell counts as relaxed if no force is over 0.15 eV/Å. A learned potential proposes how the ions follow a strain or a field, and directions in which it slides are pinned. That can leave one cell's modulus a fifth too high. The moduli are Voigt's averages, an upper bound. Neighbours are counted within 1.32 times the cation's usual distance to its three nearest anions, and their means are over the cations. The mean bond length averages each kind of bond's median. The formation energy is from the elements' crystals and molecules, whose runs had their own cutoff and k-meshes, with no correction. The electrons' responses are plain r²SCAN's. The spectrum is of independent electrons on a finer mesh, with the empty bands raised by HSE06's shift. Tauc's line is fitted where α is 30,000 to 200,000 per cm, and no gap is given where it ends well below the cells' lowest transitions. The index is at 633 nm, from ε∞ in a finite field, with that spectrum's dispersion.", "check_against_measurements": {"summary": "Against measurements on dense films and bulk glasses of oxides and oxynitrides, this method's mean error, and its root-mean-square error in a change, were: density 1% low and 5% (45 cases); Young's modulus 18% low and 21% (29 cases); index 1% high and 3% (34 cases); dielectric constant κ 3% low and 37% (76 cases); Tauc gap 13% low and 23% (31 cases, and 1 with no value). Over amorphous materials of all sorts, they were 1% high and 2% for 50 bond lengths, and 1% high and 13% for 53 coordination numbers. No formation energy or thermal conductivity was compared.", "properties": {"density": {"bar": "met", "least_change_taken_as_resolved": "12%"}, "Young's modulus": {"bar": "missed, with an error in a change of 21% (23% among films), against a bar of 11% and 64% for predicting no change", "least_change_taken_as_resolved": "26%"}, "refractive index": {"bar": "missed, with an error in a change of 4.1% among films, against a bar of 3.5% and 19% for predicting no change", "least_change_taken_as_resolved": "7%"}, "dielectric constant κ": {"bar": "missed, with an error in a change of 37% (45% among films), against a bar of 15% and 90% for predicting no change", "least_change_taken_as_resolved": "57%"}, "Tauc gap": {"bar": "missed, with an error in a change of 23%, against a bar of 9% and 39% for predicting no change", "least_change_taken_as_resolved": "26%"}, "mean bond length": {"bar": "missed, with an error in a change of 2.7% among films, against a bar of 2% and 22% for predicting no change", "least_change_taken_as_resolved": "4%"}, "mean coordination number": {"bar": "missed, with an error in a change of 13% (15% among films), against a bar of 10% and 69% for predicting no change", "least_change_taken_as_resolved": "17%"}}}, "atoms_in_the_cell": {"Al": 12, "Ca": 6, "O": 64, "Si": 20}, "density_g_per_cm3": 2.621, "youngs_modulus_gpa": 73.81, "mean_coordination": 4.474, "mean_bond_length_angstrom": 1.853, "formation_energy_ev_per_atom": -3.113, "bulk_modulus_gpa": 47.982, "shear_modulus_gpa": 29.675, "failures": [], "structure_from_the_learned_potential": {"cubic_cell_side_angstrom": 11.106, "positions_angstrom": {"Al": [[8.493, 4.941, 3.676], [5.616, 2.5, 7.756], [5.305, 5.45, 4.082], [8.715, 10.168, 7.614], [2.343, 9.75, 9.658], [8.786, 2.609, 5.335], [10.17, 5.843, 0.885], [4.652, 5.085, 0.805], [0.392, 10.61, 0.931], [6.569, 0.742, 2.869], [1.704, 2.504, 2.035], [0.524, 2.993, 5.434]], "Ca": [[1.923, 7.784, 1.204], [4.903, 6.503, 9.466], [5.169, 1.215, 0.105], [8.226, 8.907, 10.342], [6.798, 8.043, 6.778], [2.985, 0.535, 7.214]], "O": [[1.7, 0.335, 9.267], [9.367, 6.332, 4.28], [10.907, 7.067, 2.129], [6.841, 8.207, 1.95], [7.655, 1.74, 6.341], [3.146, 5.917, 0.539], [1.557, 3.876, 0.991], [3.682, 8.904, 5.703], [5.264, 0.998, 6.854], [0.62, 10.361, 2.594], [9.826, 4.702, 2.298], [7.687, 4.136, 5.143], [4.005, 10.52, 10.298], [6.154, 0.482, 4.481], [2.368, 6.843, 6.651], [8.353, 5.618, 7.122], [0.986, 6.324, 4.338], [10.421, 4.484, 8.447], [1.213, 9.494, 11.012], [7.73, 1.247, 0.147], [3.914, 2.832, 8.18], [5.98, 8.57, 10.179], [10.213, 1.482, 5.113], [9.785, 10.724, 0.532], [8.254, 0.516, 2.594], [5.009, 9.157, 3.627], [8.576, 6.739, 0.746], [10.969, 6.206, 6.661], [5.993, 6.134, 0.51], [0.459, 2.863, 3.326], [0.362, 2.554, 9.85], [8.848, 3.019, 3.58], [7.299, 10.266, 6.486], [1.121, 1.624, 6.451], [3.012, 2.206, 10.495], [1.598, 4.319, 5.823], [9.785, 4.43, 10.935], [1.276, 1.115, 0.799], [4.116, 6.756, 3.95], [8.461, 8.558, 8.196], [9.964, 2.084, 1.369], [5.712, 2.181, 2.317], [0.634, 6.163, 11.068], [4.754, 4.072, 10.452], [3.305, 8.138, 10.075], [5.89, 10.697, 1.689], [1.068, 10.583, 5.179], [3.192, 2.322, 2.875], [8.268, 11.059, 9.079], [6.349, 1.843, 9.239], [10.247, 10.742, 7.021], [2.348, 4.604, 9.59], [4.623, 4.555, 2.409], [4.708, 7.612, 7.655], [8.937, 2.532, 9.245], [7.036, 5.685, 2.879], [6.178, 6.084, 5.587], [10.053, 3.788, 6.004], [6.219, 4.105, 7.447], [2.553, 9.342, 7.909], [4.988, 3.717, 4.568], [10.831, 8.553, 4.302], [2.321, 8.728, 3.534], [4.331, 8.715, 1.18]], "Si": [[4.604, 3.068, 3.139], [8.929, 0.82, 1.197], [7.162, 6.656, 1.515], [7.865, 1.405, 9.608], [7.034, 4.948, 6.371], [4.537, 9.026, 10.661], [3.51, 3.471, 9.581], [1.277, 5.901, 5.883], [10.724, 7.018, 3.739], [0.019, 0.461, 5.997], [6.596, 0.545, 5.998], [3.764, 8.294, 4.213], [10.142, 3.526, 9.705], [5.563, 9.185, 2.13], [9.907, 5.083, 7.067], [10.103, 3.127, 2.58], [3.293, 8.125, 7.09], [1.825, 5.105, 11.088], [1.509, 1.541, 10.304], [0.921, 9.562, 3.926]]}}, "structure_relaxed_by_dft": {"cubic_cell_side_angstrom": 11.085, "positions_angstrom": {"Al": [[8.476, 4.928, 3.667], [5.605, 2.501, 7.735], [5.281, 5.44, 4.067], [8.693, 10.143, 7.613], [2.331, 9.723, 9.64], [8.767, 2.61, 5.329], [10.155, 5.838, 0.887], [4.646, 5.067, 0.801], [0.397, 10.588, 0.936], [6.575, 0.744, 2.855], [1.702, 2.489, 2.034], [0.518, 2.98, 5.431]], "Ca": [[1.937, 7.754, 1.202], [4.915, 6.478, 9.444], [5.142, 1.215, 0.109], [8.227, 8.882, 10.322], [6.793, 8.033, 6.753], [2.988, 0.524, 7.194]], "O": [[1.687, 0.321, 9.245], [9.352, 6.317, 4.274], [10.889, 7.064, 2.124], [6.831, 8.195, 1.96], [7.636, 1.748, 6.345], [3.142, 5.894, 0.532], [1.55, 3.858, 0.988], [3.679, 8.891, 5.694], [5.253, 0.988, 6.846], [0.593, 10.389, 2.611], [9.814, 4.697, 2.301], [7.67, 4.128, 5.131], [3.994, 10.499, 10.274], [6.155, 0.488, 4.468], [2.378, 6.824, 6.636], [8.334, 5.621, 7.098], [0.993, 6.317, 4.324], [10.392, 4.492, 8.436], [1.225, 9.468, 11.012], [7.712, 1.242, 0.155], [3.901, 2.831, 8.139], [5.984, 8.553, 10.161], [10.2, 1.488, 5.121], [9.775, 10.693, 0.514], [8.258, 0.486, 2.594], [4.996, 9.158, 3.622], [8.564, 6.731, 0.75], [10.96, 6.208, 6.647], [5.977, 6.126, 0.515], [0.463, 2.854, 3.328], [0.351, 2.545, 9.821], [8.827, 3.006, 3.572], [7.291, 10.247, 6.475], [1.121, 1.624, 6.466], [3.006, 2.196, 10.457], [1.594, 4.305, 5.81], [9.765, 4.42, 10.926], [1.279, 1.11, 0.793], [4.1, 6.75, 3.922], [8.44, 8.529, 8.183], [9.947, 2.076, 1.359], [5.726, 2.187, 2.312], [0.63, 6.149, 11.043], [4.742, 4.063, 10.422], [3.302, 8.111, 10.047], [5.882, 10.686, 1.678], [1.076, 10.568, 5.191], [3.198, 2.292, 2.859], [8.235, 11.034, 9.066], [6.321, 1.842, 9.224], [10.223, 10.722, 7.033], [2.329, 4.589, 9.56], [4.614, 4.539, 2.408], [4.71, 7.605, 7.646], [8.906, 2.532, 9.226], [7.019, 5.673, 2.877], [6.157, 6.078, 5.566], [10.033, 3.791, 5.991], [6.201, 4.113, 7.444], [2.544, 9.324, 7.894], [4.971, 3.703, 4.575], [10.802, 8.548, 4.301], [2.308, 8.73, 3.525], [4.325, 8.694, 1.174]], "Si": [[4.603, 3.052, 3.138], [8.92, 0.806, 1.193], [7.148, 6.646, 1.515], [7.836, 1.404, 9.593], [7.012, 4.945, 6.354], [4.533, 9.005, 10.633], [3.5, 3.464, 9.543], [1.286, 5.886, 5.869], [10.705, 7.012, 3.735], [0.02, 0.46, 6.009], [6.586, 0.545, 5.99], [3.752, 8.289, 4.2], [10.113, 3.521, 9.686], [5.553, 9.175, 2.125], [9.89, 5.089, 7.051], [10.088, 3.12, 2.573], [3.291, 8.111, 7.08], [1.818, 5.087, 11.063], [1.499, 1.534, 10.276], [0.912, 9.563, 3.925]]}}, "run_times": ["melt and quench on the learned potential PET-MAD-S 1.6 (with VASP's single points, to correct its pressure), 6 runs (97 to 102 atoms): 2,595 to 10,487 s each on 4 vCPUs (AMD EPYC, Intel Xeon).", "r²SCAN+rVV10 relaxation in VASP, 6 runs (97 to 102 atoms): 289 to 814 s each on 16 vCPUs (AMD EPYC, Intel Xeon).", "r²SCAN response to a field in VASP, 4 runs (97 to 102 atoms): 1,074 to 1,796 s each on 16 vCPUs (AMD EPYC, Intel Xeon).", "r²SCAN response to a field in VASP (again, by damped steps, as the Born charges had missed their sum rule), 3 runs (97 to 102 atoms): 1,246 to 2,837 s each on 16 vCPUs (AMD EPYC, Intel Xeon).", "r²SCAN+rVV10 force constants in VASP, 4 runs (97 to 102 atoms): 571 to 1,074 s each on 16 vCPUs (AMD EPYC).", "r²SCAN+rVV10 elastic constants in VASP, 6 runs (97 to 102 atoms): 757 to 1,433 s each on 16 vCPUs (AMD EPYC).", "HSE06 levels in VASP, 4 runs (97 to 102 atoms): 175 to 232 s each on 16 vCPUs (AMD EPYC, Intel Xeon).", "r²SCAN optical spectrum in VASP, 4 runs (97 to 102 atoms): 424 to 773 s each on 16 vCPUs (AMD EPYC, Intel Xeon)."]}